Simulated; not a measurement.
{"material": "amorphous Ge₄₆Si₁₇Se₃₇", "family": "infrared chalcogenide glasses", "design": {"base": "Ge", "second": "Si", "second_percent": 17, "third": "Se", "third_percent": 37, "fourth": null, "fourth_percent": 0}, "nominal_atomic_percent": {"Ge": 46.0, "Se": 37.0, "Si": 17.0}, "method": "One cell of this glass, which learned potentials quenched from the melt and DFT then relaxed. One cell's values scatter about the glass's. The melts were cooled under a load, which was chosen to bring six trial glasses near their measured densities. So fast a quench leaves more disorder than a real glass has, and the composition may really crystallise or unmix. VASP then calculated the cells in r²SCAN+rVV10 at one k-point, without spin. A cell counts as relaxed if no force is over 0.15 eV/Å. A learned potential proposes how the ions follow a strain or a field, and directions in which it slides are pinned. That can leave one cell's modulus a fifth too high. The moduli are Voigt's averages, an upper bound. Neighbours are counted within 0.4 Å of the sum of their covalent radii but not across four-membered rings, and their means are over the atoms. The mean bond length averages each kind of bond's median. The formation energy is from the elements' crystals and molecules, whose runs had their own cutoff and k-meshes, with no correction. The electrons' responses are plain r²SCAN's. The spectrum is of independent electrons on a finer mesh, with the empty bands raised by HSE06's shift. Tauc's line is fitted where α is 100,000 to 400,000 per cm. The index is at 1550 nm, from that spectrum alone. The index leaves out the defects' absorption, below the Tauc gap or under 0.25 eV in r²SCAN. A nearly gapless cell's index can be a fifth from the others'.", "check_against_measurements": {"summary": "Against measurements on chalcogenide films and glasses, this method's mean error, and its root-mean-square error in a change, were: density 3% low and 4% (32 cases, and 1 with no value); Young's modulus 14% low and 20% (32 cases); index 7% high and 11% (18 cases); dielectric constant κ 4% high and 24% (8 cases, and 2 with no value); Tauc gap 22% low and 29% (27 cases). Over amorphous materials of all sorts, they were 1% high and 2% for 50 bond lengths, and 1% high and 13% for 53 coordination numbers. Between like materials the Tauc gap did no better than predicting no change. There were too few cases to judge dielectric constant κ. No formation energy or thermal conductivity was compared.", "properties": {"density": {"bar": "met", "least_change_taken_as_resolved": "10%"}, "Young's modulus": {"bar": "missed, with an error in a change of 20%, against a bar of 13% and 44% for predicting no change", "least_change_taken_as_resolved": "22%"}, "refractive index": {"bar": "missed, with an error in a change of 11%, against a bar of 3.5% and 22% for predicting no change", "least_change_taken_as_resolved": "13%"}, "mean bond length": {"bar": "missed, with an error in a change of 2.7% among films, against a bar of 2% and 22% for predicting no change", "least_change_taken_as_resolved": "4%"}, "mean coordination number": {"bar": "missed, with an error in a change of 13% (15% among films), against a bar of 10% and 69% for predicting no change", "least_change_taken_as_resolved": "17%"}}, "failed": {"Tauc gap, between like materials": "an error in a change of 29%, against a bar of 9% and 24% for predicting no change"}}, "atoms_in_the_cell": {"Ge": 46, "Se": 37, "Si": 17}, "density_g_per_cm3": 4.308, "youngs_modulus_gpa": 44.194, "mean_coordination": 3.24, "mean_bond_length_angstrom": 2.414, "formation_energy_ev_per_atom": -0.076, "bulk_modulus_gpa": 29.819, "shear_modulus_gpa": 17.635, "failures": [], "structure_from_the_learned_potential": {"cubic_cell_side_angstrom": 13.809, "positions_angstrom": {"Ge": [[7.629, 1.707, 6.985], [11.95, 10.186, 10.526], [9.138, 4.62, 13.667], [12.71, 12.801, 12.575], [0.216, 5.037, 10.742], [2.844, 7.707, 12.331], [2.523, 9.044, 1.903], [1.261, 3.025, 11.756], [6.973, 8.247, 11.197], [12.638, 13.262, 2.572], [4.557, 10.4, 2.289], [12.77, 6.173, 0.713], [7.355, 0.866, 2.367], [13.388, 1.82, 2.31], [1.301, 5.476, 1.308], [4.494, 3.452, 13.467], [0.357, 12.4, 0.809], [6.678, 3.961, 6.916], [8.543, 7.023, 0.743], [12.245, 2.372, 0.027], [12.825, 8.632, 0.553], [5.721, 5.048, 12.094], [3.299, 4.368, 8.96], [3.724, 4.613, 4.619], [7.842, 0.481, 9.063], [8.672, 11.936, 11.968], [1.541, 5.353, 3.767], [5.29, 0.565, 3.667], [5.772, 0.402, 6.029], [6.67, 13.626, 0.336], [7.821, 3.906, 11.639], [7.087, 1.589, 11.144], [5.125, 1.135, 12.774], [4.421, 6.81, 3.363], [12.791, 12.374, 4.901], [1.081, 5.206, 8.483], [6.175, 11.137, 0.446], [11.149, 9.434, 12.812], [4.256, 3.608, 6.831], [9.973, 11.561, 9.981], [2.025, 1.844, 1.918], [3.271, 6.935, 0.943], [0.838, 10.694, 4.662], [2.115, 3.47, 0.161], [9.848, 11.189, 0.134], [4.043, 2.636, 3.198]], "Se": [[8.946, 13.18, 3.3], [10.988, 5.964, 2.368], [7.524, 4.894, 4.865], [10.307, 0.07, 9.131], [5.831, 11.917, 6.653], [9.784, 1.818, 5.994], [0.557, 7.196, 11.715], [6.188, 7.082, 13.319], [2.333, 12.747, 4.74], [12.031, 9.532, 2.701], [10.544, 5.802, 6.867], [2.498, 10.071, 12.638], [13.207, 1.419, 11.814], [7.174, 7.549, 7.391], [13.776, 11.651, 10.677], [8.504, 10.478, 8.495], [5.605, 3.752, 1.719], [12.259, 3.207, 3.941], [9.607, 7.674, 12.336], [2.179, 7.746, 4.088], [3.134, 13.606, 12.64], [1.609, 7.348, 7.736], [5.707, 8.881, 3.754], [8.118, 10.059, 1.372], [0.489, 10.414, 7.132], [0.089, 3.643, 7.0], [11.705, 4.743, 10.857], [10.61, 11.745, 5.852], [8.751, 5.1, 9.79], [9.089, 8.347, 4.452], [5.287, 11.666, 10.314], [13.093, 0.332, 6.547], [11.854, 8.309, 9.025], [2.954, 2.344, 10.229], [9.104, 2.715, 1.579], [3.842, 1.278, 7.1], [4.25, 7.988, 10.283]], "Si": [[8.444, 0.35, 12.638], [12.257, 6.85, 5.714], [0.922, 10.086, 0.533], [6.86, 12.064, 8.686], [11.198, 7.72, 3.792], [13.397, 8.351, 7.308], [3.744, 12.596, 2.948], [4.935, 5.802, 9.977], [13.453, 4.843, 5.096], [6.88, 5.645, 8.615], [10.881, 13.786, 6.789], [11.532, 4.582, 13.122], [8.641, 6.627, 5.878], [2.503, 13.471, 1.069], [6.647, 10.64, 11.91], [10.171, 1.142, 0.216], [10.465, 13.067, 1.577]]}}, "structure_relaxed_by_dft": {"cubic_cell_side_angstrom": 13.748, "positions_angstrom": {"Ge": [[7.625, 1.677, 6.938], [11.987, 10.192, 10.443], [9.054, 4.618, 13.548], [12.692, 12.761, 12.474], [0.187, 5.03, 10.698], [2.762, 7.682, 12.277], [2.649, 8.876, 1.863], [1.22, 3.049, 11.761], [7.064, 8.267, 11.041], [12.596, 13.251, 2.558], [4.556, 10.384, 2.322], [12.708, 6.148, 0.72], [7.242, 0.91, 2.336], [13.308, 1.879, 2.287], [1.304, 5.543, 1.306], [4.452, 3.447, 13.428], [0.377, 12.339, 0.798], [6.535, 3.869, 6.856], [8.482, 7.039, 0.65], [12.142, 2.401, 0.043], [12.792, 8.588, 0.585], [5.681, 5.042, 12.041], [3.281, 4.241, 8.947], [3.707, 4.661, 4.778], [7.772, 0.403, 8.994], [8.664, 11.884, 11.92], [1.565, 5.378, 3.755], [5.211, 0.62, 3.709], [5.803, 0.298, 6.016], [6.615, 13.572, 0.304], [7.76, 3.897, 11.523], [7.04, 1.567, 11.056], [5.087, 1.157, 12.66], [4.71, 6.794, 3.375], [12.754, 12.296, 4.857], [1.091, 5.13, 8.448], [6.111, 11.097, 0.44], [11.177, 9.459, 12.751], [4.11, 3.347, 6.834], [9.98, 11.498, 9.946], [2.016, 1.832, 1.948], [3.421, 6.777, 0.817], [0.859, 10.626, 4.582], [2.08, 3.494, 0.215], [9.811, 11.136, 0.179], [3.936, 2.689, 3.31]], "Se": [[8.914, 13.28, 3.322], [10.911, 5.924, 2.37], [7.497, 4.782, 4.807], [10.259, 0.067, 9.105], [5.964, 11.725, 6.521], [9.799, 1.836, 5.997], [0.469, 7.213, 11.609], [6.177, 7.13, 13.173], [2.305, 12.737, 4.677], [11.949, 9.493, 2.721], [10.451, 5.778, 6.855], [2.358, 10.053, 12.509], [13.084, 1.434, 11.769], [6.993, 7.489, 7.246], [0.004, 11.761, 10.483], [8.515, 10.322, 8.519], [5.553, 3.671, 1.765], [12.196, 3.147, 4.019], [9.597, 7.726, 12.17], [2.347, 7.743, 4.079], [3.112, 13.512, 12.573], [1.612, 7.282, 7.697], [5.705, 9.087, 3.941], [8.059, 10.048, 1.428], [0.515, 10.341, 7.059], [0.048, 3.608, 6.957], [11.603, 4.754, 10.784], [10.562, 11.68, 5.82], [8.66, 5.143, 9.685], [8.983, 8.285, 4.396], [5.242, 11.567, 10.227], [13.077, 0.293, 6.538], [11.769, 8.301, 8.962], [2.876, 2.255, 10.248], [9.045, 2.759, 1.61], [4.004, 1.001, 7.391], [4.185, 7.944, 10.245]], "Si": [[8.419, 0.361, 12.567], [12.171, 6.828, 5.711], [0.99, 10.012, 0.621], [6.851, 11.91, 8.62], [11.109, 7.675, 3.793], [13.348, 8.294, 7.269], [3.762, 12.564, 2.927], [4.846, 5.765, 9.939], [13.386, 4.86, 5.068], [6.751, 5.611, 8.518], [10.863, 13.71, 6.776], [11.447, 4.587, 13.046], [8.551, 6.561, 5.817], [2.522, 13.412, 1.061], [6.628, 10.594, 11.843], [10.088, 1.168, 0.235], [10.414, 13.038, 1.589]]}}, "run_times": ["melt and quench on a learned NEP in LAMMPS, and an anneal on PET-MAD-S 1.6, 6 runs (100 atoms): 765 to 999 s each on 4 vCPUs (AMD EPYC, Intel Xeon).", "r²SCAN+rVV10 relaxation in VASP, 6 runs (100 atoms): 310 to 668 s each on 16 vCPUs (AMD EPYC, Intel Xeon).", "r²SCAN response to a field in VASP, 4 runs (100 atoms): 1,581 to 2,687 s each on 16 vCPUs (AMD EPYC, Intel Xeon).", "r²SCAN+rVV10 force constants in VASP, 4 runs (100 atoms): 354 to 676 s each on 16 vCPUs (AMD EPYC, Intel Xeon).", "r²SCAN+rVV10 elastic constants in VASP, 6 runs (100 atoms): 639 to 879 s each on 16 vCPUs (AMD EPYC, Intel Xeon).", "HSE06 levels in VASP, 4 runs (100 atoms): 99 to 181 s each on 16 vCPUs (AMD EPYC).", "r²SCAN optical spectrum in VASP, 4 runs (100 atoms): 384 to 448 s each on 16 vCPUs (AMD EPYC)."]}